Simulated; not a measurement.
{"formula": "MnAl2", "space_group": "Cmcm", "property": "electric field gradients and quadrupole couplings", "method": {"name": "r²SCAN", "program": "dft", "known_error": "In our tests on 74 crystals, none a known magnet or with a U, 83 quadrupole couplings lay typically 10% from the measured ones, but small ones can be far off, and in four salts with nearly degenerate d orbitals Fe's Mössbauer splittings were mostly 1.6 to 3 times too large."}, "notes": ["The gradients are for atoms at rest. Vzz is the tensor's principal value of largest size. A coupling is the size of eQVzz/h, for the isotope's tabulated quadrupole moment Q (Stone, IAEA, INDC(NDS)-0833, 2021). A site's number counts its element's sites in the structure's order.", "The gradients are those of the magnetic state, whose order, uneven filling of the orbitals or slight distortion can give a site a gradient or an asymmetry that the structure's symmetry forbids. Where it makes a site's atoms differ, the largest is given. An NQR line leaves out the hyperfine field of that order, which would split it.", "The remaining notes are on the crystal's structure and ground state.", "r²SCAN can give a metal moments that are too large, or that the real one lacks, and can choose the wrong order."], "caution": "Some of these results are doubtful; see the notes after them.", "structure": {"cell": {"a": 3.745, "b": 12.027, "c": 3.76}, "sites": [["Mn", "4c", 0, 0.089, 0.25], ["Al", "4c", 0, 0.4238, 0.25], ["Al", "4c", 0, 0.7497, 0.25]], "relaxed_in": "r²SCAN", "starting_structure": "a calculated one from the Alexandria database"}, "values": {"sites": {"Mn": {"Vzz_1e21_V_per_m2": -3.32, "asymmetry": 0.35, "isotope": "55Mn", "quadrupole_coupling_size_MHz": 26.5, "highest_NQR_line_MHz": 7.77}, "Al1": {"Vzz_1e21_V_per_m2": 1.7, "asymmetry": 0.38, "Vzz_axis": "along b", "isotope": "27Al", "quadrupole_coupling_size_MHz": 6.02, "highest_NQR_line_MHz": 1.76}, "Al2": {"Vzz_1e21_V_per_m2": -0.32, "asymmetry": 0.23, "Vzz_axis": "along b", "isotope": "27Al", "quadrupole_coupling_size_MHz": 1.12, "highest_NQR_line_MHz": 0.333}}}, "ground_state": {"method": "r²SCAN", "program": "dft", "energy_above_hull_meV_per_atom": 0, "magnetic_order": "antiferromagnetic"}, "notes_on_the_results": {"notes": ["At Al2, a coarser mesh of k-points changes the gradient by 7%.", "By Löwdin's projections, Al1's p orbital along the axis of Vzz holds 0.70 electrons, and the two across it 0.85 each on average; Al2's p orbital along the axis of Vzz holds 0.84 electrons, and the two across it 0.76 each on average. These counts move charge from anions to cations, so they compare only between sites with like neighbours, and to about 0.03 electron. In our tests an imbalance of under 0.2 electron followed the gradient poorly.", "At Mn, a coarser mesh of k-points may change the gradient by up to a quarter, or by 0.04 × 10²¹ V/m² where it is small."]}, "run_times": {"this_property": ["r²SCAN single point with electric field gradients, 2 runs (12 atoms, spin-polarised): 8 s (540 k-points) and 15 s (1,144 k-points) on 16 vCPUs (AMD EPYC).", "r²SCAN single point (12 atoms, 540 k-points, spin-polarised): 14 s on 16 vCPUs (AMD EPYC).", "Together these used 9.9 vCPU-minutes."]}}